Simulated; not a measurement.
{"formula": "SrAgRhF6", "space_group": "P312", "property": "electronic permittivity and Born charges", "method": {"name": "HSE06 perturbation theory, with the ions held, on the structure from r²SCAN", "program": "dft", "known_error": "In our tests of HSE06 on 19 crystals without moments, the electronic permittivity was typically 2% from the measured one, and at worst 35% too low."}, "notes": ["The indices and the reflectance, at normal incidence, hold well below the gap and above the vibrations, and the polarisability is by Clausius and Mossotti's relation. A single permittivity is a mean over directions, and the single index and the reflectance follow from the mean electronic permittivity. The principal indices are listed lowest first, and the birefringence is their spread.", "Tensors have x along a and y in the plane of a and b, and a Born tensor is that of the atom at its site's listed position, with a row for each direction of the field.", "The remaining notes are on the crystal's structure and ground state.", "r²SCAN puts Cu's and Ag's filled d levels too high, so such a compound's gap is typically 1 to 2 eV too narrow, and can close."], "caution": "Some of these results are doubtful; see the notes after them.", "values": {"electronic_permittivity": 2.39, "refractive_index": 1.54, "principal_refractive_indices": [1.502, 1.566, 1.566], "birefringence": 0.064, "reflectance_below_the_gap": 0.046, "electronic_polarisability_Å3_per_formula_unit": 10.8, "electronic_permittivity_tensor": [[2.45, 0, 0], [0, 2.45, 0], [0, 0, 2.26]], "born_charges_e": [{"site": "Ag", "mean": 1.31, "tensor": [[1.54, 0, 0], [0, 1.54, 0], [0, 0, 0.85]]}, {"site": "Sr", "mean": 2.65, "tensor": [[2.61, 0, 0], [0, 2.61, 0], [0, 0, 2.73]]}, {"site": "Rh", "mean": 2.69, "tensor": [[2.82, 0, 0], [0, 2.82, 0], [0, 0, 2.43]]}, {"site": "F", "mean": -1.11, "tensor": [[-0.96, -0.3, -0.06], [-0.28, -1.36, -0.59], [-0.01, -0.6, -1.0]]}]}, "structure": {"cell": {"a": 5.774, "c": 4.96}, "sites": [["Ag", "1a", 0, 0, 0], ["Sr", "1d", "1/3", "2/3", 0.5], ["Rh", "1e", "2/3", "1/3", 0], ["F", "6l", 0.3882, 0.0447, 0.7728]], "relaxed_in": "r²SCAN", "starting_structure": "a calculated one from the Alexandria database"}, "ground_state": {"method": "r²SCAN", "program": "dft", "energy_above_hull_meV_per_atom": 49, "magnetic_order": "none"}, "notes_on_the_results": {"notes": ["The structure's stability wasn't tested in HSE06. In r²SCAN a vibration at Γ is imaginary, at 43i cm⁻¹."]}, "run_times": {"this_property": ["HSE06 single point (9 atoms, 36 k-points): 10 s on 16 vCPUs (AMD EPYC).", "HSE06 DFPT permittivity and Born charges with their ground state (9 atoms, 36 k-points, further k-points of its own for the field's response): 43 s on 16 vCPUs (AMD EPYC).", "Together these used 14 vCPU-minutes."]}}